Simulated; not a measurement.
{"formula": "Ru3Sn2S2", "space_group": "R-3m", "property": "magnetic ground state among collinear orders", "method": {"name": "r²SCAN", "program": "dft", "known_error": "On metals with no moment on V to Ni or in an f shell in our tests, it told rightly whether a magnet has a net moment or is an antiferromagnet in 4 of 7, gave moments to 7 of 18 that have no magnetic order, and made weak magnets' moments several times too large. Its competing phases and elements may have used any of our builds. Put on one zero, their energies agreed within 0.13 meV per atom in nine of ten, but about one magnetic run in fifty ended in another state."}, "notes": ["The moments are spins alone, and a site's is that within a sphere whose radius is about 0.4 of its atom's shortest bond.", "The values with spin–orbit coupling rest on a further run, with no atom moved and the spins started along c. All the others leave it out.", "The magnetic orders were compared without spin–orbit coupling, which is strong on Ru, and can change which is lowest.", "r²SCAN can give a metal moments that are too large, or that the real one lacks, and can choose the wrong order."], "caution": "Some of these results are doubtful; see the notes after them.", "structure": {"cell": {"a": 5.633, "c": 13.455}, "sites": [["Ru", "9d", 0.5, 0, 0.5], ["Sn", "3a", 0, 0, 0], ["Sn", "3b", 0, 0, 0.5], ["S", "6c", 0, 0, 0.2886]], "relaxed_in": "r²SCAN", "starting_structure": "a calculated one from the Alexandria database"}, "values": {"magnetic_order": "antiferromagnetic", "kind_of_order_is_decided_in_this_method": false, "net_moment_μB_per_formula_unit": 0.0, "site_moments_μB": {"Ru": [0.43, -0.43]}, "with_spin_orbit": {"sizes_of_spin_moments_μB": {"Ru": 0.43}}, "without_it_on_the_same_k_points": {"sizes_of_spin_moments_μB": {"Ru": 0.43}}, "list_of_orders": [{"order": "the ground state's order (spins opposed in none of the Ru–Ru pairs at 2.82 Å, all at 4.77 Å and all at 5.54 Å)", "energy_meV_per_magnetic_atom": -0.2}, {"order": "parallel spins", "energy_meV_per_magnetic_atom": 0}, {"order": "spins opposed in 1/3 of the Ru–Ru pairs at 2.82 Å, 2/3 at 4.77 Å and 2/3 at 5.54 Å (0.3 μB on Ru)", "energy_meV_per_magnetic_atom": 33}, {"order": "spins opposed in 1/3 of the Ru–Ru pairs at 2.82 Å, 1/3 at 4.77 Å and 1/3 at 5.54 Å (0.3 μB on Ru)", "energy_meV_per_magnetic_atom": 34}]}, "ground_state": {"method": "r²SCAN", "program": "dft", "energy_above_hull_meV_per_atom": 78}, "notes_on_the_results": {"notes": ["By their coarse meshes of k-points, the list's energies can be several meV off.", "The magnetic order is undecided, since the lowest states are too close to rank with confidence. One of them has a net moment of 1.7 μB per formula unit, and the values are for another. Spins are parallel out to 2.82 Å, and opposed in all of the Ru–Ru pairs at 4.77 Å and in none at 4.88 Å. The spins form alternating (001) layers, 4.5 Å apart.", "This is the lowest state found from nine collinear starts. The list's distances and energies, per Ru, are from rougher runs with fewer k-points, on the structure relaxed from parallel spins. With the two compared states relaxed and with the full k-points, this state lies 0.9 meV per Ru below parallel spins. The list leaves out further states, from +34 up."]}}